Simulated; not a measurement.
{"formula": "Sr3Co2RhO9", "space_group": "C2", "property": "orbital make-up of the electronic states", "method": {"name": "r²SCAN+U (U = 2.3 eV on Co), with Löwdin's projections of the states", "program": "our DFT code", "known_error": "In our tests on eleven compounds of Cr to Ni, VASP's U, which acts on other orbitals than our DFT code's, gave the d states 1 to 9 points more of the valence edge, in one made the lowest empty state another band's, and moved the d states' centre up by up to 0.4 eV and the anion's p down by up to 0.6 in the five where those were compared, while another choice of orbitals often changes a share by 10 to 60% of itself."}, "notes": ["Our DFT code projects the states on free atoms' orbitals, made orthogonal by Löwdin's method, and our own script averages over energy, so counts and shares are approximate.", "A shell's centre is the mean energy of the middle 80% of its filled states, over all its element's atoms, and its marks are the means around their 10% and 90% points. Its count includes its share of the bonds, so a formally empty shell has one too.", "What a shell has below the lowest energy that is counted, as in the 2s bands of N, O and F, is left out, so its count can be short.", "Energies are from the valence-band top, and states are counted down to −12 eV. A shell may have gaps between its marks, so its centre is a mean and needn't be a level. Weight in a distant band can pull a mark far out, and the centre too.", "The U lowers the filled states of the shell that it acts on and raises the empty ones, so these figures depend on its size.", "The shares of the highest filled and the lowest empty state are means over any states that are degenerate with them. Those within 0.3 eV can differ, since a flatter band nearby can outweigh that state.", "The rest of the states lies in shells that aren't named, such as most elements' outer s, or in no orbital, as between the atoms. Most metals' empty p shells aren't projected on, so their neighbours' counts and shares take in part of that weight.", "The empty d shell of Sr is projected on for the shares, and not for the counts.", "The d shell of Sr is wide enough to take in part of the neighbours' states, so its weight in the filled states can be too high.", "The remaining notes are on the crystal's structure and ground state.", "r²SCAN+U can choose the wrong magnetic order, or give one to a crystal that really has none.", "With a U, an order of the d orbitals can distort a crystal far more than it really does."], "caution": "The crystal's structure or ground state is in some doubt; see the notes after the results.", "values": {"filled_shells": {"Co 3d": {"electrons_per_atom": 6.8, "centre_eV": -4.41, "lower_mark_eV": -6.6, "upper_mark_eV": -0.8}, "Rh 4d": {"electrons_per_atom": 6.5, "centre_eV": -4.88, "lower_mark_eV": -6.7, "upper_mark_eV": -0.9}, "O 2p": {"electrons_per_atom": 5.1, "centre_eV": -2.35, "lower_mark_eV": -5.6, "upper_mark_eV": -0.5}}, "shares_within_0.3_eV_of_the_valence_band_top_percent": {"O 2p": 78, "Co 3d": 16, "Rh 4d": 3, "Sr 4d": 2, "the rest": 2}, "shares_within_0.3_eV_of_the_conduction_band_bottom_percent": {"O 2p": 47, "Rh 4d": 40, "Co 3d": 6, "Sr 4d": 4, "the rest": 3}, "shares_of_the_highest_filled_state_percent": {"O 2p": 93, "Co 3d": 5, "the rest": 1}, "shares_of_the_lowest_empty_state_percent": {"O 2p": 45, "Rh 4d": 40, "Co 3d": 7, "Sr 4d": 4, "the rest": 3}}, "structure": {"cell": {"a": 9.639, "b": 5.5, "c": 6.763, "beta": 90.83}, "sites": [["Sr", "2a", 0, 0, 0], ["Sr", "4c", 0.1657, 0.5013, 0.3299], ["Co", "4c", 0.1666, 0.5015, 0.8488], ["Rh", "2b", 0, 0.0045, 0.5], ["O", "2a", 0, 0.4865, 0], ["O", "4c", 0.0842, 0.7616, 0.6641], ["O", "4c", 0.088, 0.2583, 0.6585], ["O", "4c", 0.1587, 0.0027, 0.3333], ["O", "4c", 0.247, 0.2317, 0.0016]], "relaxed_in": "r²SCAN+U (U = 2.3 eV on Co)", "starting_structure": "a calculated one from the Alexandria database"}, "ground_state": {"method": "r²SCAN+U", "program": "our DFT code", "energy_above_hull_meV_per_atom": 20, "magnetic_order": "antiferromagnetic", "kind_of_order_is_decided_in_this_method": false}, "notes_on_the_results": {"notes": ["The remaining notes are on the crystal's structure and ground state.", "The crystal's relaxation began in space group P-3m1 with 15 atoms in the primitive cell, and didn't keep that symmetry.", "The electrons with a U may settle in several states, and this is the lowest that a search found in this cell.", "The crystal has moments on Rh, which has no U, and in our tests on such compounds so narrow a gap in r²SCAN+U was typically a seventh of HSE06's.", "The ground state leaves out spin–orbit coupling, which is strong on Rh, and can change or remove the moments, and with them the order and any gap."]}, "run_times": {"this_property": ["Our DFT code, r²SCAN+U single point with density of states, 2 runs (30 atoms, 108 k-points, 576-point k-mesh for the density of states, spin-polarised): 5.4 to 6.0 min each on 16 vCPUs (Intel Xeon).", "Of these, the runs added for the analysis of the shells (methods run: r²SCAN+U) used 86 vCPU-minutes.", "Of these, the runs added for the analysis of the band edges (methods run: r²SCAN+U) used 96 vCPU-minutes.", "A calculation may also rest on runs that weren't added for it."]}}